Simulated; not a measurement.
{"formula": "La3GdO4Br4", "space_group": "P4mm", "property": "Mössbauer parameters", "of": {"nucleus": "155Gd"}, "method": {"name": "r²SCAN", "program": "dft", "known_error": "In our tests its isomer shifts missed 17 measured ones by 0.02 mm/s on average, of a range of 0.7."}, "notes": ["The parameters are for atoms at rest. Velocities are for the γ ray of 86.5 keV. The coupling is eQVzz, for the ground level's tabulated quadrupole moment Q of +1270 mb (Stone, IAEA, INDC(NDS)-0833, 2021).", "The isomer shift is against a source in SmPd₃, from the density at the nucleus by a straight line that is fitted to the measured shifts of 17 sites. Thirteen of those sites are in closely related silicides, and none is in an oxide. In our tests on three metals, Vzz was 0.4 to 1.6 times the measured one.", "Spin–orbit coupling is left out, which can move the gradients at and beside Gd. In our tests it moved some heavy elements' by next to nothing, and Bi's in Bi₂Se₃ by over half.", "The gradients are those of the magnetic state, whose order, uneven filling of the orbitals or slight distortion can give a site a gradient or an asymmetry that the structure's symmetry forbids.", "The remaining notes are on the crystal's structure and ground state.", "The gap in r²SCAN is typically 20 to 30% too narrow, by our tests.", "r²SCAN can choose the wrong magnetic order, or give one to a crystal that really has none."], "values": {"sites": {"Gd": {"isomer_shift_mm_per_s": 0.58, "quadrupole_coupling_mm_per_s": 8.6, "Vzz_1e21_V_per_m2": 19.5, "asymmetry": 0, "Vzz_axis": "along c"}}}, "structure": {"cell": {"a": 4.063, "c": 15.961}, "sites": [["La", "1a", 0, 0, 0], ["La", "1a", 0, 0, 0.4912], ["La", "1b", 0.5, 0.5, 0.6459], ["Gd", "1b", 0.5, 0.5, 0.1456], ["O", "2c", 0.5, 0, 0.0772], ["O", "2c", 0.5, 0, 0.5691], ["Br", "1a", 0, 0, 0.2439], ["Br", "1a", 0, 0, 0.7467], ["Br", "1b", 0.5, 0.5, 0.3932], ["Br", "1b", 0.5, 0.5, 0.9015]], "relaxed_in": "r²SCAN", "starting_structure": "a calculated one from the Materials Project"}, "ground_state": {"method": "r²SCAN", "program": "dft", "energy_above_hull_meV_per_atom": 13, "magnetic_order": "antiferromagnetic"}, "notes_on_the_results": {"notes": ["No hyperfine field is given, since in our tests at Eu and Gd its contact part was 3 to 8 times the whole measured field."]}, "run_times": {"this_property": ["r²SCAN single point with electric field gradients (24 atoms, 100 k-points, spin-polarised): 2.5 min on 16 vCPUs (Intel Xeon)."]}}